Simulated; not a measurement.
{"material": "amorphous SiO₂/largely crystalline HfO₂ with an oxide layer of 75% Sm and 25% Ti", "family": "dipole layers between amorphous silica and largely crystalline hafnia", "design": {"dopant": "Ti", "codopant": "Sm", "share": 75}, "added_cations_1e14_per_cm2": {"Sm": 5.44, "Ti": 1.81}, "method": "Learned potentials made this structure. NEP89 quenched the two films, and PET-MAD relaxed them, and then, with every mass set to 25 u, melted the middle of the stack at 5000 K, held it at 3200 K for 4.5 ps, cooled it to 1400 K in 9 ps and then to 100 K, and relaxed it. r²SCAN in our DFT code at 500 eV (PAW, Γ point, dipole correction) then relaxed it for up to 12 steps, towards 0.12 eV/Å. Atoms tagged 0 stayed where the potentials put them, and those tagged 2 moved as one body. The undoped stacks' and crystalline oxides' values were calculated beforehand in our DFT code, with the same PAW files. A threshold shift is the vacuum step of a blank, which is the same stack with a layer of HfO₂, less this stack's. The learned potential is poor for open 4f shells, so it melted Y in place of Sm, and only the DFT relaxation tells the two apart. There Sm is trivalent, with its 4f electrons held in the core, so their levels are left out of the gap.", "check_against_measurements": "This method missed its check: for six elements, differences between mean shifts were 0.32 V off, where 0.25 was allowed and predicting no change gives 0.44. That supports a large change's direction, and not its size. The other quantities are unchecked. No measured shift was compared for Sm. Measured with Ti alone, in other stacks: about +0.25 V for 1 nm of its oxide (Maeng et al., Applied Physics Letters 96, 082905, 2010).", "limits": "There is no silicon channel, gate metal or fixed charge, and the layer was put at the interface by hand. The potentials have no explicit long-range electrostatics. PET-MAD's energies favour large dipoles more than r²SCAN's do, so it probably exaggerates differences between layers. The slab's free faces can set its gap. The melt's height is fixed by an assumed volume for each oxide, which the added thickness mostly repeats.", "note": "This is one small glass. Its step scatters from glass to glass by 0.6 to 1.2 V, depending on the layer, so only the mean of many is a prediction. A state's shares are as our DFT code divides it among the atoms, and another division would give other shares.", "caution": "Some of these results are doubtful; see the notes after them.", "zero_of_the_shifts": "The blank only adds HfO₂ to HfO₂, which should shift nothing, yet its vacuum step lies 0.26 ± 0.05 V from that of the stack with no layer, for an unknown cause. So the zero of these shifts is unsure by about that much, and those from the blank were mostly more negative than the measured ones.", "threshold_shift_of_all_cells_V": {"mean": -0.375, "standard_error": 0.073, "cells": 128, "mean_from_the_stack_with_no_layer": -0.11}, "r2SCAN": {"vacuum_step_hafnia_less_silica_eV": -2.986, "slab_gap_eV": 1.118, "highest_filled_state_shares": {"O": 0.94, "Si": 0.06, "Hf": 0.0, "Ti": 0.0, "Sm": 0.0}, "lowest_empty_state_shares": {"O": 0.22, "Si": 0.01, "Hf": 0.03, "Ti": 0.72, "Sm": 0.02}, "threshold_shift_V": 1.394, "largest_force_left_eV_per_angstrom": 0.497, "dopants": {"Sm": {"effective_coordination_number": 5.32, "oxygen_bond_angstrom": 2.326, "share_of_its_oxygens_on_Si": 0.45, "share_of_its_oxygens_on_Hf": 0.62}, "Ti": {"effective_coordination_number": 4.49, "oxygen_bond_angstrom": 1.89, "share_of_its_oxygens_on_Si": 0.44, "share_of_its_oxygens_on_Hf": 0.56}}, "Si_O_Si_bridges": 42, "oxygens_on_one_Si": 12, "O_O_bonds": 0}, "structure_from_the_learned_potentials": {"cell_angstrom": [10.5, 10.5, 29.0], "elements": "O O O Si O Si O Si O O O Si Si O Si O Si O O Si O O O Si Si O O O Si Si O Si O Si O Si O Si O Si O O Si O Si O O O O Si O O O O O O O O O O Si O Si O Si O O O O O Si O O O O O Hf O Hf Hf Hf Hf O O O O Hf O O Hf O O Hf O O Hf O O Hf O O O Hf O O O O Hf O Hf Hf O O O Hf O Hf O Hf O Hf O O Hf O O O O O O O O O O Hf Hf O Hf O Hf O O Hf O O O O O Ti O O O O Sm O Sm Ti Sm Sm O Sm O O O Sm", "tags": "000101100101110000010110110111000110101010011011010010101100001101010001111121112211212122222212221121112121221222111212111222212112112122122112111111111111111111111", "positions_angstrom": [[5.747, 2.725, 7.538], [1.735, 3.892, 5.57], [0.318, 4.396, 7.716], [6.332, 3.001, 9.078], [6.294, 5.914, 7.399], [4.374, 2.933, 11.417], [0.831, 4.056, 10.383], [0.259, 4.372, 6.089], [9.318, 0.576, 5.308], [9.687, 7.397, 12.396], [5.131, 6.697, 5.303], [9.687, 8.487, 11.19], [0.25, 5.105, 9.232], [1.748, 0.088, 10.852], [8.843, 1.992, 5.968], [10.344, 5.91, 5.686], [7.461, 5.685, 8.501], [9.013, 8.357, 5.948], [1.593, 8.544, 7.672], [6.809, 7.963, 10.441], [6.5, 4.325, 5.348], [5.597, 8.921, 9.813], [9.944, 9.92, 12.031], [5.953, 2.95, 5.95], [1.564, 7.871, 9.16], [6.582, 7.744, 12.028], [3.918, 0.04, 8.535], [9.379, 5.609, 9.833], [9.602, 6.588, 13.802], [4.258, 8.941, 8.868], [9.634, 3.344, 5.478], [9.035, 6.769, 6.15], [1.346, 0.962, 8.341], [1.366, 3.264, 11.654], [4.959, 1.395, 11.687], [6.416, 5.857, 5.769], [0.377, 8.369, 10.128], [2.049, 9.017, 6.19], [6.911, 1.751, 9.983], [10.226, 0.905, 8.371], [6.793, 6.546, 9.715], [4.352, 7.884, 7.642], [3.193, 3.701, 6.298], [1.443, 6.275, 9.084], [5.444, 7.584, 13.19], [0.735, 9.336, 5.332], [3.018, 8.393, 9.817], [5.926, 8.612, 14.377], [9.304, 1.963, 7.537], [6.679, 1.49, 11.615], [8.743, 6.346, 7.723], [9.842, 10.011, 7.645], [4.839, 4.015, 15.448], [4.4, 3.028, 5.385], [8.291, 8.617, 10.385], [3.531, 5.275, 6.779], [5.114, 3.538, 10.092], [2.81, 2.703, 11.19], [7.236, 1.981, 5.633], [2.794, 10.474, 6.297], [9.833, 9.723, 6.044], [7.792, 6.409, 5.195], [0.298, 0.593, 11.194], [7.06, 2.776, 12.51], [3.943, 6.858, 6.405], [9.842, 0.941, 9.927], [7.516, 4.09, 8.818], [1.6, 4.048, 13.103], [2.828, 7.73, 5.592], [3.059, 2.506, 7.42], [2.815, 0.906, 7.65], [7.191, 0.156, 12.307], [2.158, 2.99, 20.239], [5.184, 6.632, 16.893], [4.638, 5.401, 19.169], [3.729, 8.7, 18.186], [0.441, 5.702, 23.375], [7.27, 5.038, 16.245], [5.452, 4.747, 17.46], [8.663, 4.251, 17.68], [2.192, 8.367, 22.27], [7.44, 5.703, 23.375], [5.344, 0.789, 19.15], [7.176, 5.106, 18.805], [7.441, 6.956, 21.791], [5.782, 3.036, 20.208], [9.19, 8.366, 22.273], [1.733, 0.296, 16.524], [7.438, 4.232, 21.987], [5.687, 3.116, 22.277], [0.439, 9.482, 21.987], [9.189, 4.555, 23.802], [7.442, 0.451, 23.381], [7.438, 1.705, 21.799], [9.164, 7.973, 20.129], [0.44, 0.45, 23.381], [5.695, 9.804, 23.802], [2.19, 4.553, 23.805], [7.493, 6.875, 19.622], [2.053, 8.374, 20.137], [7.443, 9.484, 21.984], [0.5, 6.395, 14.61], [3.783, 7.076, 19.514], [2.083, 10.119, 13.556], [5.685, 1.748, 23.753], [9.164, 2.707, 20.028], [2.188, 6.996, 23.743], [0.44, 7.048, 19.668], [5.69, 6.998, 23.745], [3.939, 5.703, 23.373], [0.906, 0.538, 14.706], [3.937, 4.23, 21.985], [9.188, 9.802, 23.805], [9.192, 1.746, 23.753], [1.934, 9.668, 18.284], [2.075, 6.164, 18.779], [6.751, 7.285, 15.831], [2.187, 1.743, 23.756], [0.501, 1.908, 19.624], [5.687, 4.557, 23.799], [4.021, 2.244, 19.655], [3.935, 3.158, 17.808], [8.505, 7.424, 14.689], [2.188, 3.113, 22.28], [0.44, 6.955, 21.79], [3.94, 6.956, 21.79], [2.192, 9.801, 23.8], [0.085, 2.423, 14.795], [9.192, 6.996, 23.747], [9.848, 5.673, 18.69], [7.788, 10.418, 18.896], [0.44, 1.703, 21.798], [9.734, 10.112, 15.266], [2.886, 2.054, 14.939], [9.188, 3.115, 22.279], [2.272, 2.37, 16.935], [3.937, 1.704, 21.798], [5.693, 8.367, 22.271], [7.512, 2.636, 17.797], [3.942, 0.45, 23.38], [3.945, 9.483, 21.986], [7.663, 7.669, 17.813], [7.278, 1.715, 19.549], [0.44, 4.23, 21.988], [9.127, 4.991, 13.636], [4.011, 7.899, 12.626], [9.94, 4.628, 16.19], [0.412, 1.978, 12.081], [0.159, 4.162, 14.512], [0.529, 8.152, 17.787], [5.776, 7.982, 19.966], [7.166, 9.427, 16.251], [0.172, 0.057, 18.962], [3.382, 9.88, 11.934], [2.062, 4.314, 15.762], [0.987, 6.018, 16.792], [3.355, 3.7, 14.417], [6.649, 4.241, 13.989], [7.932, 9.635, 14.017], [5.877, 6.232, 14.024], [9.127, 9.501, 17.449], [2.578, 1.054, 18.721], [0.57, 2.842, 17.849], [4.501, 3.792, 12.822], [5.892, 9.471, 18.161]]}, "structure_after_r2SCAN": {"cell_angstrom": [10.5, 10.5, 29.0], "elements": "O O O Si O Si O Si O O O Si Si O Si O Si O O Si O O O Si Si O O O Si Si O Si O Si O Si O Si O Si O O Si O Si O O O O Si O O O O O O O O O O Si O Si O Si O O O O O Si O O O O O Hf O Hf Hf Hf Hf O O O O Hf O O Hf O O Hf O O Hf O O Hf O O O Hf O O O O Hf O Hf Hf O O O Hf O Hf O Hf O Hf O O Hf O O O O O O O O O O Hf Hf O Hf O Hf O O Hf O O O O O Ti O O O O Sm O Sm Ti Sm Sm O Sm O O O Sm", "tags": "000101100101110000010110110111000110101010011011010010101100001101010001111121112211212122222212221121112121221222111212111222212112112122122112111111111111111111111", "positions_angstrom": [[5.747, 2.725, 7.538], [1.735, 3.892, 5.57], [0.318, 4.396, 7.716], [6.324, 3.033, 9.032], [6.294, 5.914, 7.399], [4.356, 3.043, 11.32], [0.706, 3.904, 10.279], [0.259, 4.372, 6.089], [9.318, 0.576, 5.308], [9.477, 7.53, 12.238], [5.131, 6.697, 5.303], [9.626, 8.556, 11.008], [0.178, 5.094, 9.227], [1.786, 0.13, 10.822], [8.843, 1.992, 5.968], [10.344, 5.91, 5.686], [7.461, 5.685, 8.501], [9.013, 8.357, 5.948], [1.593, 8.544, 7.672], [6.808, 8.013, 10.342], [6.5, 4.325, 5.348], [5.574, 8.939, 9.763], [9.901, 9.972, 11.913], [5.953, 2.95, 5.95], [1.571, 7.841, 9.14], [6.641, 7.819, 11.942], [3.918, 0.04, 8.535], [9.352, 5.628, 9.873], [9.522, 6.743, 13.636], [4.236, 8.942, 8.841], [9.634, 3.344, 5.478], [9.035, 6.769, 6.15], [1.346, 0.962, 8.341], [1.345, 3.301, 11.584], [4.923, 1.527, 11.609], [6.416, 5.857, 5.769], [0.382, 8.436, 10.052], [2.049, 9.017, 6.19], [6.879, 1.77, 9.895], [10.226, 0.905, 8.371], [6.781, 6.558, 9.702], [4.352, 7.884, 7.642], [3.193, 3.701, 6.298], [1.414, 6.249, 9.139], [5.431, 7.531, 13.002], [0.735, 9.336, 5.332], [3.01, 8.377, 9.79], [5.778, 8.604, 14.204], [9.304, 1.963, 7.537], [6.616, 1.426, 11.477], [8.743, 6.346, 7.723], [9.842, 10.011, 7.645], [5.026, 4.08, 15.351], [4.4, 3.028, 5.385], [8.268, 8.703, 10.162], [3.531, 5.275, 6.779], [5.12, 3.623, 10.016], [2.799, 2.786, 11.133], [7.236, 1.981, 5.633], [2.794, 10.474, 6.297], [9.833, 9.723, 6.044], [7.792, 6.409, 5.195], [0.333, 0.609, 11.139], [7.233, 2.466, 12.557], [3.943, 6.858, 6.405], [9.865, 1.046, 9.928], [7.516, 4.09, 8.818], [1.558, 4.214, 12.918], [2.828, 7.73, 5.592], [3.059, 2.506, 7.42], [2.815, 0.906, 7.65], [6.856, -0.087, 11.885], [1.825, 3.538, 19.9], [4.999, 6.643, 16.494], [5.014, 6.318, 19.019], [3.473, 9.124, 17.775], [0.114, 6.36, 23.022], [7.301, 5.39, 16.104], [5.547, 4.927, 17.392], [8.778, 4.6, 17.541], [1.865, 9.024, 21.917], [7.113, 6.361, 23.022], [5.062, 1.368, 18.839], [7.332, 5.544, 18.648], [7.114, 7.613, 21.438], [5.433, 3.7, 19.806], [8.863, 9.024, 21.92], [1.497, 0.708, 16.207], [7.111, 4.889, 21.634], [5.36, 3.773, 21.924], [0.112, 10.139, 21.634], [8.862, 5.213, 23.449], [7.114, 1.108, 23.028], [7.111, 2.362, 21.446], [8.828, 8.412, 19.725], [0.113, 1.108, 23.028], [5.368, 10.461, 23.449], [1.863, 5.211, 23.451], [6.969, 7.347, 19.34], [1.79, 9.003, 19.81], [7.116, 10.142, 21.631], [0.522, 6.608, 14.257], [3.608, 7.678, 19.25], [2.183, 10.179, 13.595], [5.358, 2.405, 23.4], [8.882, 3.283, 19.589], [1.861, 7.653, 23.389], [0.175, 7.616, 19.33], [5.363, 7.656, 23.392], [3.612, 6.36, 23.02], [0.832, 0.814, 14.288], [3.61, 4.887, 21.632], [8.861, 10.46, 23.452], [8.864, 2.403, 23.4], [1.719, 10.159, 17.947], [1.998, 6.649, 18.707], [6.616, 7.358, 15.644], [1.86, 2.401, 23.402], [0.232, 2.353, 19.317], [5.36, 5.215, 23.446], [3.688, 2.775, 19.304], [3.632, 3.772, 17.573], [8.493, 7.552, 14.617], [1.861, 3.77, 21.927], [0.113, 7.612, 21.436], [3.613, 7.613, 21.436], [1.865, 10.458, 23.447], [0.373, 2.767, 14.936], [8.865, 7.654, 23.394], [9.942, 6.104, 18.304], [7.547, 11.066, 18.482], [0.113, 2.36, 21.445], [9.677, 10.448, 14.902], [3.022, 2.351, 14.793], [8.861, 3.773, 21.926], [1.917, 2.781, 16.535], [3.61, 2.362, 21.444], [5.366, 9.024, 21.918], [7.067, 3.272, 17.499], [3.615, 1.108, 23.027], [3.618, 10.14, 21.633], [7.197, 8.166, 17.541], [6.939, 2.278, 19.216], [0.113, 4.888, 21.634], [9.149, 5.129, 13.462], [3.994, 7.748, 12.415], [9.948, 5.052, 15.947], [0.501, 1.925, 12.188], [0.282, 4.494, 14.341], [0.402, 8.601, 17.463], [5.445, 8.789, 19.73], [7.051, 9.954, 15.832], [-0.053, 0.49, 18.69], [3.507, 9.885, 11.896], [2.099, 4.672, 15.477], [1.086, 6.47, 16.54], [3.565, 3.964, 14.319], [6.852, 4.231, 13.868], [7.857, 9.698, 13.682], [5.924, 6.208, 13.804], [8.924, 9.917, 17.113], [2.264, 1.589, 18.384], [0.182, 3.294, 17.575], [4.598, 3.92, 12.687], [5.641, 10.072, 17.628]]}, "notes_on_the_results": {"known_limit": "Where our DFT code holds a lanthanide's 4f shell in the core, it uses pslibrary's PAW files with an added f projector. That projector was set by agreement with VASP, so a repeat in VASP isn't wholly independent. "}, "run_times": ["melt and quench of 2 cells with the learned potential PET-MAD, 64 runs (165 atoms): 2,816 to 5,030 s each on 4 vCPUs (AMD EPYC, Intel Xeon).", "r²SCAN relaxation in our DFT code, 128 runs (165 atoms): 167 to 1,316 s each on 16 vCPUs (AMD EPYC, Intel Xeon).", "HSE06 single point in our DFT code, 4 runs (165 atoms): 504 to 948 s each on 16 vCPUs (AMD EPYC, Intel Xeon)."]}